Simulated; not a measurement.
{"property": "adsorption energy", "adsorbate": "AlMe2Cl", "adsorbate_name": "chlorodimethylaluminium", "adsorbate_formula": "C2H6AlCl", "surface": "bare Ag(111)", "series": ["Adsorption of the methylaluminium chlorides on bare Ag(111), changing the number of Cl", "Adsorption of compounds of Al on bare Ag(111), changing the ligands", "Adsorption of AlMe2Cl on the close-packed faces of bare metals, changing the metal"], "definition": "The energy of the slab with one adsorbate, less those of the relaxed clean slab and the free adsorbate, so that a negative one means binding. It has no zero-point, thermal or spin–orbit term.", "method": "Plane-wave PAW DFT, with a dipole correction and Gaussian smearing of 0.2 eV, extrapolated to none. r²SCAN+rVV10 relaxed the slabs at a cutoff of 570 eV with a shifted 2×2 mesh, and their energies are single points with a shifted 4×4 mesh. rev-vdW-DF2 and vdW-DF2 each relaxed the lowest structure and its references again, with no search of its own (so a looser form may be lower in it) and with the slab scaled to its own lattice, at 510 eV (570 for vdW-DF2). The free adsorbate is in a box, at Γ with 0.01 eV of smearing, relaxed from a conformer that the learned potential OrbMol chose. The DFT code's cutoffs are the middle of a smooth edge, and its single points have its search for lower electronic states. The slab's runs have no spin.", "slab": "The slab was cut from the bulk crystal, with 4 atomic layers. The lowest 2 are held at the bulk's places. Its cell has 64 Ag, and one adsorbate on one side, which is 0.87 per nm².", "search": "The learned potential PET-MAD with D3 and another learned potential proposed poses from 240 starts and 48 further moves. DFT took a few steps in 9 trials, and went on to relax 4. The search was for the whole molecule, and didn't look for its reactions, whose products may lie much lower. Starts were put in contact, so a barrier may lie between the gas and a structure here.", "known_errors": "Against 16 measured energies of NH₃ and small organic molecules on Cu, Ag, Au and Pt, r²SCAN+rVV10 failed our check. It missed them by 0.22 eV on average (31% of their mean), always binding too strongly, and changes between like cases by 0.22 eV (42%). The other methods' errors in the energies were 11% in rev-vdW-DF2, 34% in vdW-DF2 and 55% in RPBE (4 cases). None of those adsorbates had Al or Cl. Against the RPA on its own structures, on Cu, Ru, Mo and TiN, r²SCAN+rVV10 bound molecules more strongly by 0.42 eV on average (44%, in 38 cases), and atoms and radicals by 0.45 eV (12%, in 17). rev-vdW-DF2 did so by 21% and 13%. In 70 random cases, two searches that were at least as thorough as this one differed by over 0.05 eV in five (by up to 1.2 eV, or about 50%), and in a sixth only one of them found a minimum with the molecule whole. So a lower structure is missed in a few per cent or more. In 25 cases, 1.3 to 2 times the area moved the energy by 0.02 eV on average (1%), and 0.19 at most. On ten metallic faces two more held layers moved CO's and O's energies by 0.06 eV on average (2%), and by 0.13 at most.", "notes": ["The energies count from a single molecule, but its vapour can be largely dimers or larger clusters, from which it would bind less strongly."], "adsorption_energy_eV": {"r²SCAN+rVV10": -1.05, "rev-vdW-DF2": -0.77, "vdW-DF2": -0.47}, "agreement": "The 3 functionals agree on the sign. They span 0.58 eV, or 55% of r²SCAN+rVV10's value.", "the_same_from_half_of_[AlMe2Cl]2_eV": {"r²SCAN+rVV10": -0.33, "rev-vdW-DF2": -0.13, "vdW-DF2": 0.05}, "log10_of_the_desorption_rate_per_s": {"about": "Only an estimate, which takes the binding energy for the barrier. Its prefactor of 1e16 per second is assumed, and could be off by two or three powers of ten. Each 0.1 eV of error in the energy is about another, and r²SCAN+rVV10 mostly binds too strongly, so the true rate is probably higher, and may lie outside the range. A reaction may come first.", "150 °C": {"r²SCAN+rVV10": 3, "range_over_the_functionals": [3, 10]}, "300 °C": {"r²SCAN+rVV10": 7, "range_over_the_functionals": [7, 12]}}, "in_r²SCAN+rVV10": {"geometry": {"about": "A bond here is a distance within 0.4 Å of the sum of two covalent radii, or 0.3 Å with H.", "binding": "Its Al is bonded to 2 Ag of the surface; its Cl is bonded to 1 Ag of the surface.", "bonds_to_the_surface": {"adsorbate Al (which had bonds to 2 C and 1 Cl) to surface Ag": {"ang": [2.86, 2.86], "bond_index_ICOBI": [0.21, 0.2]}, "adsorbate Cl (which had bonds to 1 Al) to surface Ag": {"ang": [2.7], "bond_index_ICOBI": [0.08]}}, "height_of_its_lowest_Al_over_the_outermost_Ag_ang": 2.43, "its_most_changed_bonds_free_and_adsorbed_ang": {"Al–Cl": [[2.112, 2.216]], "Al–C": [[1.937, 1.969], [1.937, 1.968]]}, "angles_free_and_adsorbed_deg": {"at its bonded Al": [[116.4, 116.5, 127.1], [109.4, 109.7, 119.2]]}, "largest_move_in_the_slab_but_for_H_ang": {"Ag": 0.04}, "shortest_distance_to_its_periodic_images_ang": 6.32}, "parts_of_the_energy_eV": {"straining_the_slab": 0.01, "straining_the_adsorbate": 0.49, "between_its_periodic_images_without_the_slab": -0.01, "joining_the_two_in_those_shapes": -1.54}, "rVV10's_term_within_the_whole_eV": -0.46, "bader_charges_e": {"net_on_the_adsorbate's_atoms": -0.04, "at_its_closest_bonds_before_and_after": {"adsorbate Al (which had bonds to 2 C and 1 Cl)": [2.36, 2.24], "adsorbate Cl (which had bonds to 1 Al)": [-0.85, -0.79], "surface Ag": [-0.02, -0.11]}}, "dipole_of_the_free_adsorbate_debye": 2.09, "work_function_clean_and_covered_eV": [4.51, 4.61], "d_band_centre_of_the_clean_site_from_the_fermi_level_eV": {"Ag": -4.39}, "structure": {"about": "In Å, from the slab's nearest atom, with z along the outward normal.", "cell_ang": [[11.53, 0.0, 0.0], [-5.765, 9.985, 0.0], [0.0, 0.0, 28.0]], "adsorbate": ["Al -1.71 -1.00 2.41", "C -1.53 -2.84 3.06", "H -1.41 -2.74 4.15", "H -0.65 -3.39 2.70", "H -2.41 -3.46 2.88", "C -3.21 0.11 3.06", "H -4.19 -0.34 2.88", "H -3.23 1.14 2.69", "H -3.06 0.16 4.14", "Cl 0.19 0.10 2.70"], "nearest_atoms_of_the_slab": ["Ag 0.00 0.00 0.00", "Ag -1.46 -2.49 -0.02", "Ag -2.89 -0.01 -0.01", "Ag -4.33 2.50 -0.04", "Ag 0.00 -5.00 -0.04", "Ag -2.89 -5.00 -0.03", "Ag -5.78 0.00 -0.03", "Ag -1.45 2.52 -0.04", "Ag 1.45 -2.51 -0.04", "Ag -4.34 -2.50 -0.03", "Ag 2.89 0.00 -0.04", "Ag 1.44 2.51 -0.04"]}}, "as_the_other_functionals_relaxed_it": {"rev-vdW-DF2": {"lattice_longer_by_percent": 0.8, "binding": "Its Cl is bonded to 1 Ag of the surface; its Al is bonded to 2 Ag of the surface.", "bond_from_its_Cl_to_Ag_ang": 2.71}, "vdW-DF2": {"lattice_longer_by_percent": 6.2, "binding": "Its Al is near enough to the surface's Ag for a long or partial bond.", "distance_from_its_Al_to_Ag_ang": 3.28}}, "orbital_levels_from_the_vacuum_eV": {"about": "An empty level within 1.2 eV of the vacuum is left out.", "r²SCAN+rVV10": {"free_adsorbate": {"highest_filled": -6.88}}}, "runs_below": "They are those on the slab with its adsorbate, and any that ran out of memory. The references' had like inputs, and are left out with their warnings. The first steps were stopped after six on purpose, which the DFT code can call a failure.", "run_times": ["relaxations with a learned potential, and not DFT (74 atoms): 7 s on one shared H100.", "search for poses with the learned potential PET-MAD-S 1.6.0 and D3 (74 atoms): 1,682 s on 16 vCPUs (AMD EPYC).", "r²SCAN+rVV10 first steps from several poses in the DFT code, 3 runs (74 atoms): 510 to 1,379 s each on 8 vCPUs (AMD EPYC).", "r²SCAN+rVV10 relaxation, 4 runs (74 atoms): 123 to 897 s each on 8 vCPUs (AMD EPYC).", "r²SCAN+rVV10 single point (74 atoms): 821 s on 16 vCPUs (AMD EPYC).", "rev-vdW-DF2 relaxation (74 atoms): 305 s on 8 vCPUs (AMD EPYC).", "rev-vdW-DF2 single point (74 atoms): 133 s on 16 vCPUs (AMD EPYC).", "vdW-DF2 relaxation (74 atoms): 1,203 s on 8 vCPUs (AMD EPYC).", "vdW-DF2 single point (74 atoms): 165 s on 16 vCPUs (AMD EPYC).", "run in the DFT code that needed more memory: 62 s on 8 vCPUs (AMD EPYC)."]}